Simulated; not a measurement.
{"conductor": "WSi2 (C11b)", "space_group": "I4/mmm (139)", "shape": "a free-standing wire along [100]", "atoms_in_the_bare_cut's_repeat": "W2Si4", "nominal_diameter_nm_at_r²SCAN's_lattice": 0.57, "series": ["The wires of WSi2 (C11b) along [100]"], "about": "The ballistic conductance counts the channels that are open along the current, with the atoms at rest. It's the most that this perfect periodic structure could pass, with ideal contacts, and isn't a resistivity: a real line conducts far less once it's longer than a mean free path, and roughness can scatter its surface's states most.", "method": "Plane-wave PAW DFT in VASP, in r²SCAN, PBEsol, RPBE and PBEsol+SOC, at 450 eV, with the datasets Si and W_sv, about 11 Å of vacuum and no dipole correction. The structure is r²SCAN's, and in PBEsol and RPBE it's scaled evenly to that method's own bulk volume, without being relaxed again. PBEsol+SOC adds spin–orbit coupling to PBEsol's converged potential, without further self-consistency. The self-consistent run, which gives the work function, has a Gaussian smearing of 0.06 eV, and k-points that span 60 Å or more. In its fixed potential we took the bands and their slopes at 115 k-points in r²SCAN, on a mesh that is 10 times as fine near the Fermi level. Our own script then continued each level linearly across its cell of that mesh, found the chemical potential at 300 K, and averaged the number of open channels over the electrons' energies. The bulk's values are calculated likewise, along the same direction. The nominal diameter and cross-section are those of a cylinder that holds the conductor's atoms at the bulk's mean volume for an atom. The excess energy is at 0 K, over as much of the bulk crystal as its atoms make. 1 fΩ m² is 10⁻¹⁵ Ω m², and one quantum is 77.5 µS.", "structure_found_by": "Of the round cuts of about this diameter through the crystal, we took the one that breaks the fewest bonds for its girth and keeps near the formula, by a count of bonds and not by DFT. It keeps r²SCAN's bulk lattice along its axis, in the shortest repeat. PBEsol relaxed all its atoms, both as cut and from a shaken start with no symmetry. The shaken one ended no lower, to within 4 meV, so r²SCAN then relaxed the other. Longer repeats and other packings weren't searched, so it needn't be the lowest form, and a real wire might reconstruct or break up. r²SCAN's relaxation has 0.1 eV of smearing, and k-points that span 40 Å or more. With those it also tried a start with parallel moments and one with mixed signs. No moment of 0.1 μB stayed that lowers the cell by 3 meV, so the final runs start with no spin. r²SCAN was also searched again with its final run's settings, from parallel and mixed moments, and the lowest settled state is taken if it's over 3 meV lower, in that method alone and with no further relaxation.", "tests": "Our sums gave free electrons' exact conductance within 1% in one, two and three dimensions, but they can miscount at a node or a small gap, usually upwards, unless the mesh there is very fine. Several metals' bulk conductances are within about 1% of those that a second code, our DFT code, gave by another method, and CoSi's and CuAl2's within 3%. A finer mesh moved most tested bulks' by at most about 1%. In six wires, of Cu, Ru, Mo, NiAl, CoSi and NbAs, a cutoff of 600 eV, 5 Å more vacuum or denser k-points in the self-consistent run moved r²SCAN's conductance by at most 1.3%, its excess energy by 0.2% and its work function by 0.09 eV (2%). Two other settings matter more. ", "lab_check": "The conductance hasn't been checked against measurements. The work functions missed our check, on 24 clean faces of ten elements, in films of 1.5 nm or more, against Derry, Kern and Worth's recommended values (as arXiv:1902.07811 quotes them). On average r²SCAN's were 0.28 eV (5.9%) off, PBEsol's 0.20 eV (4.2%) and RPBE's 0.41 eV (8.7%), mostly too low, where our mark was 5%. Their changes between faces were 38 to 43% off, against a mark of 35%, though about 89% had the right sign.", "doubts": ["Some of these results are doubtful; see the notes after them."], "results": {"r²SCAN": {"ballistic_conductance_along": {"[100]": {"in_quanta_of_2e2_over_h": 0.541, "per_area_of_the_cross_section_per_fOhm_m2": 0.167, "the_bulk's_per_fOhm_m2": 0.129, "over_the_bulk's": 1.3, "quanta_with_the_chemical_potential_shifted_by_eV": {"-0.2": 3.02, "-0.1": 2.43, "+0.1": 1.24, "+0.2": 3.25}, "conductivity_over_the_bulk's_if_all_states_had_one_lifetime": 0.663}}, "gap_eV": 0.08, "density_of_states_at_the_chemical_potential_per_eV_and_atom_of_the_conductor": 0.153, "the_bulk's_density_of_states": 0.0638, "work_function_eV": 4.29, "excess_energy_eV_per_atom": 1.563, "excess_energy_per_nominal_surface_J_m2": 2.63}, "PBEsol": {"lengths_scaled_by": 0.9988, "ballistic_conductance_along": {"[100]": {"in_quanta_of_2e2_over_h": 1.47, "per_area_of_the_cross_section_per_fOhm_m2": 0.457, "the_bulk's_per_fOhm_m2": 0.136, "over_the_bulk's": 3.36, "quanta_with_the_chemical_potential_shifted_by_eV": {"-0.2": 3.05, "-0.1": 2.87, "+0.1": 1.33, "+0.2": 3.75}, "conductivity_over_the_bulk's_if_all_states_had_one_lifetime": 1.96}}, "density_of_states_at_the_chemical_potential_per_eV_and_atom_of_the_conductor": 0.376, "the_bulk's_density_of_states": 0.073, "work_function_eV": 4.3, "excess_energy_eV_per_atom": 1.64, "excess_energy_per_nominal_surface_J_m2": 2.77}, "RPBE": {"lengths_scaled_by": 1.0097, "ballistic_conductance_along": {"[100]": {"in_quanta_of_2e2_over_h": 1.18, "per_area_of_the_cross_section_per_fOhm_m2": 0.358, "the_bulk's_per_fOhm_m2": 0.131, "over_the_bulk's": 2.74, "quanta_with_the_chemical_potential_shifted_by_eV": {"-0.2": 3.06, "-0.1": 2.8, "+0.1": 1.75, "+0.2": 3.98}, "conductivity_over_the_bulk's_if_all_states_had_one_lifetime": 1.55}}, "density_of_states_at_the_chemical_potential_per_eV_and_atom_of_the_conductor": 0.321, "the_bulk's_density_of_states": 0.0739, "work_function_eV": 4.18, "excess_energy_eV_per_atom": 1.355, "excess_energy_per_nominal_surface_J_m2": 2.24}, "PBEsol+SOC": {"lengths_scaled_by": 0.9988, "ballistic_conductance_along": {"[100]": {"in_quanta_of_2e2_over_h": 1.37, "per_area_of_the_cross_section_per_fOhm_m2": 0.424, "the_bulk's_per_fOhm_m2": 0.131, "over_the_bulk's": 3.23, "quanta_with_the_chemical_potential_shifted_by_eV": {"-0.2": 3.12, "-0.1": 2.76, "+0.1": 1.91, "+0.2": 3.68}, "conductivity_over_the_bulk's_if_all_states_had_one_lifetime": 1.72}}, "density_of_states_at_the_chemical_potential_per_eV_and_atom_of_the_conductor": 0.396, "the_bulk's_density_of_states": 0.073}}, "agreement_on_the_conductance_per_area": {"[100]": {"range_across_methods_as_percent_of_their_mean": 82, "it_is": "above the bulk's in every method"}}, "inside_the_wire": {"about": "In r²SCAN. The shares of the conductance along [100] weigh each state by its projections on the atoms' spheres, which favour d orbitals.", "a_bond_joins_atoms_of_the_ideal_cut_within_A": 3.13, "percent_of_the_bulk's_bonds_lost": 47, "mean_change_in_a_bond's_length_percent": 0.3, "widest_distance_across_between_nuclei_A": 4.8, "percent_of_atoms_that_lost_a_bond": 100, "percent_of_the_conductance_on_those": 100}, "structure_in_r²SCAN": {"repeat_A": [[3.2138, 0.0, 0.0]], "currents'_directions": {"[100]": [1.0, 0.0, 0.0]}, "atoms_A": [["W", 0.0, 3.456, 6.173], ["Si", 1.607, 4.73, 7.939], ["Si", 0.0, 3.079, 9.004], ["Si", 1.607, 2.06, 7.577], ["Si", 1.607, 4.88, 4.598], ["W", 0.0, 5.795, 6.278]]}, "notes_on_the_results": {"doubts": ["An atom moved by 0.6 Å from the ideal cut, so this has partly rebuilt itself, and may no longer have the named faces or the crystal's packing.", "In r²SCAN it has a gap, so only thermal carriers conduct, and their number is very unsure, as these functionals usually underestimate gaps. The work function is then counted from within that gap.", "In PBEsol, RPBE and PBEsol+SOC the conductance changes by over half within 0.1 eV of the chemical potential, so a small error in the levels would move it much."]}, "run_times": ["r²SCAN relaxation of a bulk crystal, in VASP, 2 runs (3 atoms): 59 to 133 s each on 16 vCPUs (AMD EPYC, Intel Xeon).", "r²SCAN bands of a bulk crystal, in VASP (3 atoms): 1,541 s on 32 vCPUs (Intel Xeon).", "PBEsol relaxation of a bulk crystal, in VASP, 2 runs (3 atoms): 16 to 63 s each on 16 vCPUs (AMD EPYC, Intel Xeon).", "PBEsol bands of a bulk crystal, in VASP (3 atoms): 377 s on 32 vCPUs (Intel Xeon).", "RPBE relaxation of a bulk crystal, in VASP, 2 runs (3 atoms): 25 to 100 s each on 16 vCPUs (AMD EPYC, Intel Xeon).", "RPBE bands of a bulk crystal, in VASP (3 atoms): 729 s on 32 vCPUs (AMD EPYC).", "PBEsol bands with spin–orbit coupling of a bulk crystal, in VASP (3 atoms): 2,118 s on 32 vCPUs (Intel Xeon).", "PBEsol relaxation of a wire, in VASP, 2 runs (6 atoms): 132 to 158 s each on 16 vCPUs (AMD EPYC, Intel Xeon).", "r²SCAN relaxation of a wire, in VASP (6 atoms): 102 s on 16 vCPUs (Intel Xeon).", "r²SCAN single point of a wire, in VASP, 4 runs (6 atoms): 118 to 255 s each on 16 vCPUs (AMD EPYC).", "r²SCAN bands of a wire, in VASP (6 atoms): 669 s on 16 vCPUs (Intel Xeon).", "r²SCAN single point of a bulk crystal, in VASP (3 atoms): 231 s on 16 vCPUs (AMD EPYC).", "PBEsol bands of a wire, in VASP (6 atoms): 169 s on 16 vCPUs (AMD EPYC).", "PBEsol single point of a bulk crystal, in VASP (3 atoms): 91 s on 16 vCPUs (Intel Xeon).", "RPBE bands of a wire, in VASP (6 atoms): 271 s on 16 vCPUs (AMD EPYC).", "RPBE single point of a bulk crystal, in VASP (3 atoms): 87 s on 16 vCPUs (Intel Xeon).", "PBEsol bands with spin–orbit coupling of a wire, in VASP (6 atoms): 914 s on 16 vCPUs (AMD EPYC)."]}